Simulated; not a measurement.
{"formula": "SrAgGa", "space_group": "Pnma", "property": "electric field gradients and quadrupole couplings", "method": {"name": "r²SCAN", "program": "dft", "known_error": "In our tests on 74 crystals, 83 quadrupole couplings of various elements lay typically 10% from the measured ones, and within 25% four times in five, though small ones can be far off."}, "notes": ["The gradients are for atoms at rest. Vzz is the tensor's principal value of largest size. A coupling is the size of eQVzz/h, for the isotope's tabulated quadrupole moment Q (Stone, IAEA, INDC(NDS)-0833, 2021)."], "caution": "Some of these results are doubtful; see the notes after them.", "structure": {"cell": {"a": 7.755, "b": 4.797, "c": 7.882}, "sites": [["Sr", "4c", 0.0079, 0.25, 0.1966], ["Ag", "4c", 0.3086, 0.25, 0.9081], ["Ga", "4c", 0.1782, 0.25, 0.5818]], "relaxed_in": "r²SCAN", "starting_structure": "a calculated one from the Alexandria database"}, "values": {"sites": {"Sr": {"Vzz_1e21_V_per_m2": 1.98, "asymmetry": 0.04, "isotope": "87Sr", "quadrupole_coupling_size_MHz": 14.6, "highest_NQR_line_MHz": 2.43}, "Ag": {"Vzz_1e21_V_per_m2": 7.4, "asymmetry": 0.19}, "Ga": {"Vzz_1e21_V_per_m2": 3.96, "asymmetry": 0.09, "Vzz_axis": "at 57° to its shortest bond (to Ag)", "isotope": "69Ga", "quadrupole_coupling_size_MHz": 16.4, "highest_NQR_line_MHz": 8.2}}}, "ground_state": {"method": "r²SCAN", "program": "dft", "energy_above_hull_meV_per_atom": 69, "magnetic_order": "none"}, "notes_on_the_results": {"notes": ["Among the atoms of Ga, Vzz lies along 2 different directions.", "By Löwdin's projections, Ga's p orbital along the axis of Vzz holds 0.76 electrons, and the two across it 0.85 each on average. These counts move charge from anions to cations, so they compare only between sites with like neighbours, and to about 0.03 electron. In our tests an imbalance of under 0.2 electron followed the gradient poorly.", "At Sr and Ag, a coarser mesh of k-points may change the gradient by up to a quarter, or by 0.04 × 10²¹ V/m² where it is small.", "The remaining notes are on the crystal's structure and ground state.", "Another structure of this formula, one from Alexandria in space group C2/m, lies 26 meV per atom below the crystal."]}, "run_times": {"this_property": ["r²SCAN single point with electric field gradients, 2 runs (12 atoms): 9 s (648 k-points) and 19 s (300 k-points) on 16 vCPUs.", "r²SCAN single point (12 atoms, 300 k-points): 27 s on 16 vCPUs (Intel Xeon).", "Together these used 15 vCPU-minutes."]}}